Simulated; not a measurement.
{"formula": "MgS", "space_group": "F-43m", "property": "an insulator's quasiparticle gap, as photoemission measures it", "method": {"name": "a repeat of G₀W₀, starting from the crystal as relaxed in r²SCAN", "program": "VASP 6.6.1", "settings": {"start": "r²SCAN"}, "as_run": ["G₀W₀ was repeated only on a coarser k-mesh and with the smaller bases, with no estimate of the repeat's own error. The corrections for finer meshes and for the largest basis are our DFT code's in both results, and are unchecked."], "by_quantity": ["band gap, least direct gap: G₀W₀ from r²SCAN"], "the_first_calculation_in_general": "One step of many-body perturbation theory corrects a starting functional's band edges for screened exchange and correlation. Excitons, phonons and spin–orbit coupling, which usually lower absorption edges, are left out. Started from r²SCAN it averaged 0.1 eV above 24 simple solids' measured gaps, and started from HSE06 0.3, scattering by 0.2. From r²SCAN, shallow filled d levels left gaps too narrow, by 1.4 eV in CuCl and 0.5 in ZnO, probably partly because our basis is incomplete. Our DFT code calculates the quasiparticle levels. Our own scripts extrapolate them in plane waves and k-points, interpolate the corrections onto the crystal's denser bands, and for heavy atoms may estimate spin–orbit coupling from its effect in r²SCAN."}, "notes": ["VASP repeated G₀W₀ from r²SCAN on the ground state's structure, with its own PAW files, on 64 k-points. VASP also repeated the runs that extrapolate the basis, up to a cutoff of 400 eV in the screening, on a coarse mesh. The corrections for finer meshes and higher cutoffs are our DFT code's."], "caution": "Some of these results are doubtful; see the notes after them.", "structure": {"cell": {"a": 5.663}, "sites": [["Mg", "4a", 0, 0, 0], ["S", "4c", 0.25, 0.25, 0.25]], "relaxed_in": "r²SCAN", "starting_structure": "a calculated one from the Open Quantum Materials Database"}, "values": {"band_gap_by_G₀W₀_from_r²SCAN_in_eV": 5.58, "least_direct_gap_by_G₀W₀_from_r²SCAN_in_eV": 5.58, "excess_of_the_least_direct_gap_over_the_band_gap_by_G₀W₀_from_r²SCAN_in_eV": 0}, "notes_on_the_results": {"notes": ["Band gap by G₀W₀: 5.58 eV with VASP's runs in place of those of our DFT code, against 5.55 from our DFT code alone.", "G₀W₀ was repeated only on a coarser k-mesh and with the smaller bases, with no estimate of the repeat's own error. The corrections for finer meshes and for the largest basis are our DFT code's in both results, and are unchecked."]}, "run_times": {"this_calculation": ["VASP, G₀W₀@r²SCAN quasiparticle energies with their ground state, 4 runs (2 atoms): from 22 s (2×2×2 k-mesh, 112 bands, 100 eV screening cutoff) to 86 s (2×2×2 k-mesh, 832 bands, 400 eV screening cutoff) on 16 vCPUs (AMD EPYC), summing to 3.6 min."]}}